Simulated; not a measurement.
{"material": "amorphous SiO₂/largely crystalline HfO₂ with an oxide layer of 75% Tb and 25% P", "family": "dipole layers between amorphous silica and largely crystalline hafnia", "design": {"dopant": "Tb", "codopant": "P", "share": 25}, "added_cations_1e14_per_cm2": {"P": 1.81, "Tb": 5.44}, "method": "Learned potentials made this structure. NEP89 quenched the two films, and PET-MAD relaxed them, and then, with every mass set to 25 u, melted the middle of the stack at 5000 K, held it at 3200 K for 4.5 ps, cooled it to 1400 K in 9 ps and then to 100 K, and relaxed it. r²SCAN in our DFT code at 500 eV (PAW, Γ point, dipole correction) then relaxed it for up to 12 steps, towards 0.12 eV/Å. Atoms tagged 0 stayed where the potentials put them, and those tagged 2 moved as one body. The undoped stacks' and crystalline oxides' values were calculated beforehand in our DFT code, with the same PAW files. A threshold shift is the vacuum step of a blank, which is the same stack with a layer of HfO₂, less this stack's. The learned potential is poor for open 4f shells, so it melted Y in place of Tb, and only the DFT relaxation tells the two apart. There Tb is trivalent, with its 4f electrons held in the core, so their levels are left out of the gap. In trials with P alone, no chain of bonds joined the silica to the hafnia in 3 of 16 cells. The shift of such a cell is that of two separate faces with the oxide between them, and not of a bonded gate stack.", "check_against_measurements": "This method missed its check: for six elements, differences between mean shifts were 0.32 V off, where 0.25 was allowed and predicting no change gives 0.44. That supports a large change's direction, and not its size. The other quantities are unchecked. No measured shift was compared for P. No measured shift was compared for Tb.", "limits": "There is no silicon channel, gate metal or fixed charge, and the layer was put at the interface by hand. The potentials have no explicit long-range electrostatics. PET-MAD's energies favour large dipoles more than r²SCAN's do, so it probably exaggerates differences between layers. The slab's free faces can set its gap. The melt's height is fixed by an assumed volume for each oxide, which the added thickness mostly repeats.", "note": "This is one small glass. Its step scatters from glass to glass by 0.6 to 1.2 V, depending on the layer, so only the mean of many is a prediction. A state's shares are as our DFT code divides it among the atoms, and another division would give other shares.", "caution": "Some of these results are doubtful; see the notes after them.", "zero_of_the_shifts": "The blank only adds HfO₂ to HfO₂, which should shift nothing, yet its vacuum step lies 0.26 ± 0.05 V from that of the stack with no layer, for an unknown cause. So the zero of these shifts is unsure by about that much, and those from the blank were mostly more negative than the measured ones.", "threshold_shift_of_all_cells_V": {"mean": -0.314, "standard_error": 0.079, "cells": 126, "mean_from_the_stack_with_no_layer": -0.048}, "r2SCAN": {"vacuum_step_hafnia_less_silica_eV": -1.334, "slab_gap_eV": 4.207, "highest_filled_state_shares": {"O": 0.95, "Si": 0.03, "Hf": 0.0, "Tb": 0.02, "P": 0.0}, "lowest_empty_state_shares": {"O": 0.41, "Si": 0.0, "Hf": 0.59, "Tb": 0.0, "P": 0.0}, "threshold_shift_V": 0.6, "largest_force_left_eV_per_angstrom": 0.358, "dopants": {"P": {"effective_coordination_number": 3.98, "oxygen_bond_angstrom": 1.538, "share_of_its_oxygens_on_Si": 0.12, "share_of_its_oxygens_on_Hf": 0.5}, "Tb": {"effective_coordination_number": 5.31, "oxygen_bond_angstrom": 2.29, "share_of_its_oxygens_on_Si": 0.36, "share_of_its_oxygens_on_Hf": 0.6}}, "Si_O_Si_bridges": 43, "oxygens_on_one_Si": 10, "O_O_bonds": 0}, "structure_from_the_learned_potentials": {"cell_angstrom": [10.5, 10.5, 29.0], "elements": "O O Si O O O O O O O Si O O O Si Si O O Si Si O O Si Si O O Si O Si Si O Si Si Si Si Si O Si Si O Si O Si O O O O O Si O O O O O O Si O O O O O O O Si O O Si O O O O O O Hf Hf Hf O O O Hf O O O O O Hf O O O Hf Hf Hf O O O Hf O O O O O Hf O O O O O O O Hf O O O O Hf O Hf O O Hf Hf O O O Hf O O O O O Hf O Hf Hf Hf Hf O Hf O O O Hf O Hf O O Tb Tb Tb O O O O O Tb O O Tb O O O P O P O Tb", "tags": "1010001011010010111101101000001110001111111110101111000010000010000101112211222121112211111212222121121221212212111112122111222222211112111222211111111111111111111111", "positions_angstrom": [[8.653, 8.812, 9.925], [10.096, 2.97, 5.95], [1.288, 7.157, 12.177], [10.276, 7.886, 8.073], [8.275, 9.634, 7.43], [0.673, 5.413, 7.192], [8.116, 4.38, 10.353], [6.567, 9.819, 5.285], [1.004, 6.24, 9.588], [8.934, 2.975, 15.523], [7.968, 6.648, 6.299], [5.865, 6.487, 12.785], [10.433, 0.871, 7.495], [6.603, 4.826, 8.291], [6.531, 7.526, 11.812], [10.237, 1.318, 5.94], [4.742, 3.739, 13.202], [8.05, 0.596, 13.14], [4.474, 9.552, 12.609], [1.445, 4.957, 10.446], [8.426, 7.992, 5.443], [3.786, 2.476, 11.04], [5.106, 3.238, 11.678], [3.906, 7.888, 7.849], [5.631, 8.868, 11.661], [9.047, 0.356, 5.316], [1.273, 0.52, 8.326], [5.052, 3.951, 6.47], [8.095, 9.594, 5.817], [8.754, 8.41, 8.382], [5.465, 4.472, 10.659], [2.749, 9.232, 10.324], [3.149, 2.709, 9.578], [2.573, 0.771, 5.786], [4.541, 2.48, 6.92], [5.128, 10.182, 5.95], [2.249, 8.012, 11.23], [9.267, 1.119, 12.139], [9.242, 8.673, 11.425], [7.976, 8.267, 12.418], [6.744, 5.13, 9.914], [3.441, 10.156, 11.468], [10.053, 2.032, 14.849], [2.626, 4.249, 9.616], [1.83, 5.609, 11.893], [2.347, 10.496, 7.221], [4.035, 8.478, 13.763], [4.578, 6.407, 7.7], [9.37, 3.437, 9.991], [0.217, 3.959, 10.713], [6.848, 6.705, 10.411], [9.143, 1.95, 10.718], [7.896, 7.128, 7.868], [5.435, 1.147, 6.632], [3.135, 2.264, 6.124], [9.962, 4.317, 6.912], [4.958, 0.285, 13.583], [4.354, 2.448, 8.527], [2.32, 7.533, 7.61], [6.473, 6.124, 5.942], [8.878, 5.3, 6.189], [1.109, 0.936, 5.105], [3.875, 8.648, 9.288], [0.96, 6.769, 8.086], [9.624, 3.639, 8.359], [4.681, 8.892, 6.836], [5.628, 5.337, 7.093], [1.843, 1.855, 9.09], [3.78, 10.468, 5.026], [9.892, 10.115, 11.825], [9.913, 0.44, 15.305], [1.461, 9.896, 9.52], [5.674, 5.686, 21.963], [6.929, 2.184, 23.544], [8.301, 9.559, 14.667], [6.073, 2.297, 19.769], [8.397, 5.689, 22.15], [5.674, 2.185, 21.962], [5.637, 0.436, 23.919], [3.319, 7.591, 18.233], [5.635, 7.441, 23.919], [2.11, 2.109, 18.351], [10.272, 7.467, 11.653], [9.652, 5.887, 18.219], [0.382, 3.937, 23.911], [9.513, 7.437, 22.438], [7.384, 2.006, 18.181], [9.74, 7.51, 20.29], [3.077, 0.065, 16.47], [3.293, 0.472, 18.617], [8.51, 0.44, 18.734], [6.931, 9.183, 23.544], [7.076, 0.48, 20.175], [3.149, 2.188, 22.159], [5.677, 9.182, 21.961], [9.511, 3.937, 22.436], [0.383, 0.436, 23.912], [7.021, 7.287, 19.848], [8.399, 9.186, 22.151], [4.554, 3.89, 20.312], [7.371, 9.283, 18.291], [4.261, 7.44, 22.449], [9.941, 9.253, 18.257], [8.078, 7.435, 23.968], [2.823, 3.937, 23.971], [4.497, 7.539, 20.244], [5.635, 3.939, 23.92], [1.78, 4.16, 19.692], [8.076, 3.937, 23.963], [1.674, 9.186, 23.544], [4.662, 2.147, 18.362], [0.381, 7.437, 23.912], [0.764, 4.492, 16.731], [9.791, 3.877, 20.239], [5.672, 5.701, 19.858], [4.609, 9.284, 18.273], [0.684, 2.2, 19.816], [0.425, 5.681, 21.955], [6.934, 4.225, 19.346], [1.675, 5.685, 23.543], [6.93, 5.687, 23.544], [1.797, 0.453, 20.17], [4.551, 0.388, 20.298], [6.911, 0.131, 15.503], [9.512, 0.438, 22.438], [3.146, 9.189, 22.159], [2.822, 0.438, 23.974], [3.147, 5.688, 22.157], [0.422, 2.185, 21.957], [8.078, 0.436, 23.966], [4.263, 0.438, 22.45], [9.783, 0.381, 20.332], [8.518, 7.584, 18.542], [0.714, 9.181, 19.893], [5.9, 9.223, 19.838], [4.263, 3.939, 22.447], [7.238, 6.535, 17.195], [3.368, 3.724, 18.495], [6.872, 7.994, 15.174], [0.424, 9.182, 21.957], [8.395, 2.186, 22.15], [1.676, 2.186, 23.543], [2.821, 7.437, 23.972], [0.401, 5.651, 19.838], [1.743, 7.174, 19.563], [1.371, 7.374, 13.742], [8.749, 3.693, 17.767], [1.017, 9.63, 16.429], [4.833, 9.6, 15.589], [3.14, 3.618, 16.423], [1.125, 2.494, 15.269], [4.904, 7.491, 16.538], [10.116, 2.035, 13.196], [4.166, 5.66, 18.408], [4.209, 5.786, 13.824], [2.065, 9.322, 18.406], [2.03, 7.532, 16.621], [0.556, 6.506, 15.512], [9.713, 8.333, 15.56], [1.99, 4.85, 14.636], [5.875, 5.576, 15.334], [6.25, 6.86, 16.049], [9.956, 1.914, 18.248], [1.774, 3.833, 15.766], [6.368, 2.278, 11.888], [6.367, 1.868, 13.931]]}, "structure_after_r2SCAN": {"cell_angstrom": [10.5, 10.5, 29.0], "elements": "O O Si O O O O O O O Si O O O Si Si O O Si Si O O Si Si O O Si O Si Si O Si Si Si Si Si O Si Si O Si O Si O O O O O Si O O O O O O Si O O O O O O O Si O O Si O O O O O O Hf Hf Hf O O O Hf O O O O O Hf O O O Hf Hf Hf O O O Hf O O O O O Hf O O O O O O O Hf O O O O Hf O Hf O O Hf Hf O O O Hf O O O O O Hf O Hf Hf Hf Hf O Hf O O O Hf O Hf O O Tb Tb Tb O O O O O Tb O O Tb O O O P O P O Tb", "tags": "1010001011010010111101101000001110001111111110101111000010000010000101112211222121112211111212222121121221212212111112122111222222211112111222211111111111111111111111", "positions_angstrom": [[8.512, 8.746, 9.91], [10.096, 2.97, 5.95], [1.189, 7.229, 12.167], [10.276, 7.886, 8.073], [8.275, 9.634, 7.43], [0.673, 5.413, 7.192], [8.104, 4.333, 10.356], [6.567, 9.819, 5.285], [1.042, 6.234, 9.583], [8.868, 2.586, 15.02], [7.968, 6.648, 6.299], [5.543, 6.545, 12.739], [10.433, 0.871, 7.495], [6.603, 4.826, 8.291], [6.366, 7.48, 11.776], [10.237, 1.318, 5.94], [4.692, 3.642, 13.154], [8.096, 0.494, 12.885], [4.455, 9.684, 12.442], [1.438, 4.972, 10.491], [8.426, 7.992, 5.443], [3.839, 2.39, 11.024], [5.132, 3.176, 11.657], [3.906, 7.888, 7.849], [5.601, 8.887, 11.557], [9.047, 0.356, 5.316], [1.273, 0.52, 8.326], [5.052, 3.951, 6.47], [8.095, 9.594, 5.817], [8.754, 8.41, 8.382], [5.438, 4.423, 10.636], [2.69, 9.257, 10.277], [3.162, 2.681, 9.602], [2.573, 0.771, 5.786], [4.541, 2.48, 6.92], [5.128, 10.182, 5.95], [2.099, 8.159, 11.267], [9.304, 0.958, 11.882], [9.152, 8.525, 11.358], [7.895, 8.16, 12.4], [6.726, 5.071, 9.915], [3.442, 10.268, 11.292], [10.102, 1.691, 14.476], [2.625, 4.215, 9.724], [1.839, 5.721, 11.909], [2.347, 10.496, 7.221], [3.79, 8.696, 13.558], [4.578, 6.407, 7.7], [9.375, 3.421, 9.966], [0.181, 3.996, 10.744], [6.8, 6.636, 10.439], [9.18, 1.859, 10.51], [7.896, 7.128, 7.868], [5.435, 1.147, 6.632], [3.135, 2.264, 6.124], [9.962, 4.317, 6.912], [5.137, 0.312, 13.402], [4.354, 2.448, 8.527], [2.32, 7.533, 7.61], [6.473, 6.124, 5.942], [8.878, 5.3, 6.189], [1.109, 0.936, 5.105], [3.829, 8.606, 9.301], [0.96, 6.769, 8.086], [9.624, 3.639, 8.359], [4.681, 8.892, 6.836], [5.628, 5.337, 7.093], [1.854, 1.838, 9.105], [3.78, 10.468, 5.026], [9.915, 9.925, 11.673], [10.032, 0.077, 14.868], [1.394, 9.875, 9.478], [5.702, 5.544, 21.296], [6.957, 2.042, 22.877], [8.322, 9.293, 14.388], [6.076, 2.118, 19.121], [8.425, 5.546, 21.482], [5.703, 2.042, 21.295], [5.665, 0.293, 23.252], [3.329, 7.364, 17.742], [5.663, 7.299, 23.251], [2.149, 1.997, 17.747], [10.16, 7.3, 11.574], [9.656, 5.809, 17.489], [0.41, 3.794, 23.243], [9.541, 7.294, 21.77], [7.368, 1.849, 17.537], [9.771, 7.335, 19.622], [3.134, -0.046, 15.892], [3.272, 0.312, 17.955], [8.526, 0.289, 18.081], [6.959, 9.041, 22.877], [7.11, 0.331, 19.546], [3.177, 2.045, 21.491], [5.705, 9.039, 21.293], [9.539, 3.794, 21.769], [0.411, 0.294, 23.244], [7.116, 7.236, 19.364], [8.427, 9.043, 21.483], [4.619, 3.73, 19.662], [7.346, 9.149, 17.664], [4.289, 7.297, 21.781], [9.918, 9.134, 17.701], [8.106, 7.292, 23.3], [2.851, 3.794, 23.303], [4.534, 7.382, 19.593], [5.663, 3.796, 23.252], [1.822, 4.043, 19.12], [8.104, 3.794, 23.295], [1.702, 9.043, 22.877], [4.678, 1.993, 17.684], [0.409, 7.294, 23.244], [0.612, 4.123, 16.421], [9.804, 3.753, 19.527], [5.837, 5.608, 19.159], [4.639, 9.044, 17.604], [0.7, 2.036, 19.166], [0.453, 5.538, 21.287], [7.013, 4.037, 18.791], [1.703, 5.542, 22.876], [6.958, 5.544, 22.876], [1.816, 0.276, 19.477], [4.575, 0.236, 19.615], [7.075, -0.062, 15.264], [9.54, 0.295, 21.771], [3.175, 9.047, 21.491], [2.85, 0.295, 23.306], [3.175, 5.546, 21.49], [0.45, 2.042, 21.289], [8.106, 0.293, 23.298], [4.291, 0.295, 21.782], [9.809, 0.276, 19.692], [8.556, 7.52, 17.889], [0.734, 9.028, 19.213], [5.941, 9.071, 19.203], [4.291, 3.797, 21.78], [6.866, 6.397, 17.031], [3.418, 3.591, 17.952], [6.81, 7.769, 14.932], [0.452, 9.039, 21.289], [8.423, 2.043, 21.483], [1.704, 2.044, 22.875], [2.849, 7.294, 23.304], [0.427, 5.511, 19.191], [1.777, 7.044, 19.067], [1.093, 7.588, 13.731], [8.763, 3.528, 17.272], [1.37, 9.192, 15.477], [4.991, 9.442, 15.289], [3.059, 3.687, 15.856], [1.131, 2.189, 14.969], [4.68, 7.072, 15.799], [10.288, 1.799, 12.858], [4.227, 5.486, 17.825], [4.029, 5.529, 13.843], [2.077, 9.107, 17.69], [1.958, 7.032, 16.232], [0.225, 6.169, 15.356], [9.415, 7.974, 15.48], [1.549, 4.62, 14.214], [6.084, 5.22, 15.019], [6.16, 6.577, 15.668], [9.969, 1.744, 17.628], [1.61, 3.614, 15.357], [6.467, 2.334, 11.85], [6.635, 1.851, 13.895]]}, "notes_on_the_results": {"known_limit": "Where our DFT code holds a lanthanide's 4f shell in the core, it uses pslibrary's PAW files with an added f projector. That projector was set by agreement with VASP, so a repeat in VASP isn't wholly independent. "}, "run_times": ["melt and quench of 2 cells with the learned potential PET-MAD, 64 runs (166 atoms): 2,420 to 5,360 s each on 4 vCPUs (AMD EPYC, Intel Xeon).", "r²SCAN relaxation in our DFT code, 128 runs (166 atoms): 146 to 1,028 s each on 16 vCPUs (AMD EPYC, Intel Xeon).", "HSE06 single point in our DFT code, 4 runs (166 atoms): 544 to 955 s each on 16 vCPUs (AMD EPYC, Intel Xeon)."]}